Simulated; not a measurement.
{"formula": "Pd8In2Al", "space_group": "Immm", "property": "orbital make-up of the electronic states", "method": {"name": "r²SCAN, with Löwdin's projections of the states", "program": "our DFT code", "known_error": "In our tests on 61 crystals, our DFT code and VASP agreed within 0.05 eV on a centre and 1 point on a share nine times in ten, but another choice of orbitals often changes a share by 10 to 60% of itself, and typically moves a centre by 0.1 eV, or by 0.3 for an early metal's d and 0.7 for a metal's p."}, "notes": ["Our DFT code projects the states on free atoms' orbitals, made orthogonal by Löwdin's method, and our own script averages over energy, so counts and shares are approximate.", "A shell's centre is the mean energy of the middle 80% of its filled states, over all its element's atoms, and its marks are the means around their 10% and 90% points. Its count includes its share of the bonds, so a formally empty shell has one too.", "Energies are from the Fermi level, and states are counted down to −12 eV, or −17 for In 5s, In 5p and Al 3p. A shell may have gaps between its marks, so its centre is a mean and needn't be a level. Weight in a distant band can pull a mark far out, and the centre too.", "Densities of states are of both spins, and are converged to about 5%, except beside narrow peaks and in dips. Those at the Fermi level are averaged over about 0.1 eV, so beside a steep edge they take in its tail.", "The rest of the states lies in shells that aren't named, such as most elements' outer s, or in no orbital, as between the atoms. Most metals' empty p shells aren't projected on, so their neighbours' counts and shares take in part of that weight.", "These states are calculated without spin–orbit coupling, which would split In 5p."], "structure": {"cell": {"a": 4.496, "b": 5.942, "c": 13.269}, "sites": [["Pd", "4g", 0, 0.2546, 0], ["Pd", "4i", 0, 0, 0.1741], ["Pd", "8l", 0, 0.2398, 0.359], ["In", "4j", 0.5, 0, 0.3163], ["Al", "2b", 0, 0.5, 0.5]], "relaxed_in": "r²SCAN", "starting_structure": "a calculated one from the Alexandria database"}, "values": {"filled_shells": {"Pd 4d": {"electrons_per_atom": 9.4, "centre_eV": -2.73, "lower_mark_eV": -4.5, "upper_mark_eV": -1.1}, "In 5s": {"electrons_per_atom": 1.1, "centre_eV": -6.2, "lower_mark_eV": -7.9, "upper_mark_eV": -1.5}, "In 5p": {"electrons_per_atom": 1.9, "centre_eV": -3.58, "lower_mark_eV": -5.6, "upper_mark_eV": -0.8}, "Al 3p": {"electrons_per_atom": 1.9, "centre_eV": -3.64, "lower_mark_eV": -5.4, "upper_mark_eV": -0.7}}, "states_at_the_fermi_level_per_eV_per_atom": 0.29, "mean_states_per_eV_per_atom_in_ranges_from_the_fermi_level": {"−1.5 to 0 eV": 1.02, "−0.3 to 0 eV": 0.3, "0 to 0.3 eV": 0.3, "0 to 1.5 eV": 0.32}, "shares_at_the_fermi_level_percent": {"Pd 4d": 49, "In 5p": 21, "Al 3p": 10, "In 5s": 4, "the rest": 17}, "states_at_the_fermi_level_per_eV_per_atom_of_its_element": {"Pd 4d": 0.19, "In 5s": 0.063, "In 5p": 0.33, "Al 3p": 0.32}}, "ground_state": {"method": "r²SCAN", "program": "our DFT code", "energy_above_hull_meV_per_atom": 79, "magnetic_order": "none"}, "notes_on_the_results": {"notes": ["Within 1.5 eV of the Fermi level the density of states, per eV and atom and averaged over about 0.1 eV, is highest (2.06) at −1.40 eV. Within 1.5 eV of the Fermi level it is lowest (0.25) at the upper end of that range."]}, "run_times": {"this_property": ["Our DFT code, r²SCAN single point with density of states (11 atoms, 8×8×8 k-mesh, 16×16×16 k-mesh for the density of states): 1.7 min on 16 vCPUs (Intel Xeon)."]}}